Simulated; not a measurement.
{"formula": "Rh7Pt4Ga", "space_group": "P-1", "property": "plasma frequency and Fermi velocity", "method": {"name": "r²SCAN", "program": "The DFT code and BoltzTraP2 26.3.1", "known_error": "In our tests on 28 metals, its plasma frequencies missed the measured ones by 13% in the median and were mostly too high, most of all in the magnets Fe and FeSn, at 1.7 and 2.6 times the measured."}, "notes": ["BoltzTraP2 interpolated the bands from 14261 irreducible k-points. The sums over the Fermi surface are at 300 K, without spin–orbit coupling. The plasma frequency is Drude's, unscreened. All electrons are taken to have one mean free path λ, which isn't calculated. Correlations that make electrons heavier are left out."], "caution": "Some of these results are doubtful; see the notes after them.", "structure": {"cell": {"a": 4.709, "b": 5.436, "c": 7.212, "alpha": 100.75, "beta": 96.24, "gamma": 106.85}, "sites": [["Rh", "1a", 0, 0, 0], ["Rh", "2i", 0.0024, 0.6678, 0.6706], ["Rh", "2i", 0.4969, 0.4123, 0.1621], ["Rh", "2i", 0.4965, 0.9142, 0.1589], ["Pt", "2i", 0.0039, 0.1725, 0.6769], ["Pt", "2i", 0.5001, 0.7485, 0.5009], ["Ga", "1c", 0, 0.5, 0]], "relaxed_in": "r²SCAN", "starting_structure": "a calculated one from the Alexandria database"}, "values": {"plasma_frequency_eV": 4.29, "rms_fermi_velocity_1e5_m_per_s": 2.86, "resistivity_times_mean_free_path_1e-16_ohm_m2": 8.45, "lowest_plasma_frequency_eV": 3.79, "highest_plasma_frequency_eV": 4.99, "resistivity_times_mean_free_path_along_best_axis_1e-16_ohm_m2": 6.74, "resistivity_times_mean_free_path_along_worst_axis_1e-16_ohm_m2": 10.0}, "ground_state": {"method": "r²SCAN", "program": "dft", "energy_above_hull_meV_per_atom": 26, "magnetic_order": "none"}, "notes_on_the_results": {"notes": ["The plasma frequency is 4.99 eV at 7° from b, 4.01 at 15° from c and 3.79 at 15° from the normal to the bc plane, with a root mean square of 4.29. On their own k-mesh, these sums have 1.23 states per eV and atom at the Fermi level.", "The resistivity times λ is 6.74 × 10⁻¹⁶ Ω m² at 9° from b, 9.36 at 13° from [10−1] and 10.0 at 20° from [101], with a harmonic mean of 8.45.", "These figures aren't quite converged: between the two densest k-meshes that were used, the lowest, the middle and the highest plasma frequency differ by 0.15, 0.12 and 0.18 eV, and their root mean square by 4%."]}, "run_times": {"this_property": ["r²SCAN single point with band energies, 32 runs (12 atoms, 315 k-points): from 20 s (bands at 601 k-points) to 1.7 min (bands at 580 k-points) on 16 vCPUs, summing to 23 min.", "BoltzTraP2, band interpolation and Boltzmann transport, 3 runs (12 atoms, 14 bands): from 4 s (242 irreducible k-points) to 16 s (1,802 irreducible k-points) on 4 vCPUs (AMD EPYC), summing to 25 s.", "BoltzTraP2, band interpolation and Boltzmann transport, 2 runs (12 atoms, 14 bands): 51 s (4,932 irreducible k-points) and 9.7 min (14,261 irreducible k-points) on 32 vCPUs (Intel Xeon).", "Together these used 12 vCPU-hours."]}}